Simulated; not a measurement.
{"formula": "Ca5NpN5", "space_group": "C2/m", "property": "orbital make-up of the electronic states", "method": {"name": "r²SCAN, with Löwdin's projections of the states", "program": "our DFT code", "known_error": "In our tests on 61 crystals, our DFT code and VASP agreed within 0.05 eV on a centre and 1 point on a share nine times in ten, but another choice of orbitals often changes a share by 10 to 60% of itself, and typically moves a centre by 0.1 eV, or by 0.3 for an early metal's d and 0.7 for a metal's p."}, "notes": ["Our DFT code projects the states on free atoms' orbitals, made orthogonal by Löwdin's method, and our own script averages over energy, so counts and shares are approximate.", "A shell's centre is the mean energy of the middle 80% of its filled states, over all its element's atoms, and its marks are the means around their 10% and 90% points. Its count includes its share of the bonds, so a formally empty shell has one too.", "What a shell has below the lowest energy that is counted, as in the 2s bands of N, O and F, is left out, so its count can be short.", "Energies are from the valence-band top, and states are counted down to −12 eV. A shell may have gaps between its marks, so its centre is a mean and needn't be a level. Weight in a distant band can pull a mark far out, and the centre too.", "In reality the 5f states of Np are much changed by spin–orbit coupling and by correlation, which are left out, so their figures are only a rough guide.", "The shares of the highest filled and the lowest empty state are means over any states that are degenerate with them. Those within 0.3 eV can differ, since a flatter band nearby can outweigh that state.", "The rest of the states lies in shells that aren't named, such as most elements' outer s, or in no orbital, as between the atoms. Most metals' empty p shells aren't projected on, so their neighbours' counts and shares take in part of that weight.", "The empty d shell of Ca is projected on for the shares, and not for the counts.", "The d shells of Ca and Np are wide enough to take in part of the neighbours' states, so their weight in the filled states can be too high.", "The remaining notes are on the crystal's structure and ground state.", "A partly filled 5f shell has several states in r²SCAN, and a calculation can end in one that is up to 0.1 eV per atom above the lowest, with another gap and another ranking of the magnetic orders.", "The ground state's moments on neptunium are the spins alone, without the orbital moments that spin–orbit coupling brings. The real moments on neptunium, and their order, may be quite different, or they may vanish.", "r²SCAN puts the filled 5f levels of neptunium too high and the empty ones too low, so the real gap may be much wider than r²SCAN's.", "With spin–orbit coupling a gap in r²SCAN is usually too narrow, so it needn't be nearer the real one than the gap without.", "r²SCAN can choose the wrong magnetic order, or give one to a crystal that really has none."], "values": {"filled_shells": {"Np 6d": {"electrons_per_atom": 2.0, "centre_eV": -2.73, "lower_mark_eV": -3.5, "upper_mark_eV": -1.8}, "Np 5f": {"electrons_per_atom": 3.8, "centre_eV": -1.28, "lower_mark_eV": -2.4, "upper_mark_eV": -0.5}, "N 2p": {"electrons_per_atom": 4.4, "centre_eV": -1.87, "lower_mark_eV": -3.1, "upper_mark_eV": -0.9}}, "shares_within_0.3_eV_of_the_valence_band_top_percent": {"Ca 3d": 46, "N 2p": 12, "Np 5f": 7, "Np 6d": 1, "the rest": 34}, "shares_within_0.3_eV_of_the_conduction_band_bottom_percent": {"Np 5f": 65, "Ca 3d": 18, "N 2p": 7, "Np 6d": 1, "the rest": 10}, "shares_of_the_highest_filled_state_percent": {"Ca 3d": 50, "N 2p": 16, "Np 5f": 7, "the rest": 27}, "shares_of_the_lowest_empty_state_percent": {"Ca 3d": 36, "Np 5f": 25, "N 2p": 3, "Np 6d": 1, "the rest": 36}}, "structure": {"cell": {"a": 11.051, "b": 4.901, "c": 6.895, "beta": 108.8}, "sites": [["Ca", "2a", 0, 0, 0], ["Ca", "4i", 0.319, 0, 0.1767], ["Ca", "4i", 0.3298, 0, 0.6542], ["Np", "2c", 0, 0, 0.5], ["N", "2d", 0, 0.5, 0.5], ["N", "4i", 0.1411, 0, 0.3495], ["N", "4i", 0.1505, 0, 0.8005]], "relaxed_in": "r²SCAN", "starting_structure": "a calculated one from the Alexandria database"}, "ground_state": {"method": "r²SCAN", "program": "our DFT code", "energy_above_hull_meV_per_atom": 11, "magnetic_order": "antiferromagnetic"}, "run_times": {"this_property": ["Our DFT code, r²SCAN single point with density of states, 2 runs (22 atoms, 80 k-points, 560-point k-mesh for the density of states, spin-polarised): 5.4 to 6.2 min each on 16 vCPUs (Intel Xeon).", "Of these, the runs added for the analysis of the shells (methods run: r²SCAN) used 87 vCPU-minutes.", "Of these, the runs added for the analysis of the band edges (methods run: r²SCAN) used 99 vCPU-minutes.", "A calculation may also rest on runs that weren't added for it."]}}